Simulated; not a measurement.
{"property": "capture of carriers at a defect's level", "host": "monoclinic HfO₂", "formula": "HfO2", "space_group": "P2_1/c", "defect": "Sn on a site of Hf next to an interstitial N", "symbol": "Sn_Hf–N_i", "level": "(+3/+2)", "method": "Every value is calculated by DFT, and not measured, in our plane-wave PAW DFT code. Each is under its method's name: the screened hybrid HSE06; DD-r²SCAN, which is r²SCAN with a share of 1/ε∞ = 0.22 of unscreened exact exchange; the middle-range hybrid HISS; or plain r²SCAN, whose gap is too narrow. The cell has 144 sites, on r²SCAN's lattice, with one mean-value k-point and smooth cutoffs centred on 510 eV (HSE06 and HISS) and 540 eV (DD-r²SCAN and r²SCAN). Each charge's start came from a search of many sites, shapes and spins in r²SCAN and HSE06, on an earlier build. HSE06 relaxed those starts. To find two states that a downhill path joins, one charge's structure is then given the other charge and relaxed. Each method relaxed both states at those spins, and followed each along the line through the minima, with closed shells kept unpolarised. Lower electronic states were searched for at both minima's structures, and not at the other points. The points take a looser SCF tolerance than the default, which moved a test's energy by under 0.2 meV. Where the carrier leaves its orbital on the defect, the difference of the two curves is extended as a straight line. Levels have Kumagai and Oba's correction (Phys. Rev. B 89, 195205), and count from that method's own band edges. The ions beyond the cell are added, as a second vibration that a point charge displaces, to the relaxation energies, Huang–Rhys factors, light, barriers and cross-sections. Cross-sections follow Alkauskas, Yan and Van de Walle (Phys. Rev. B 90, 075202), on each method's anharmonic curves. All take HSE06's electron–phonon coupling with the bands within 26 meV of the edge, uncorrected for the cell's charge, and a point charge's Sommerfeld factor at HSE06's harmonic mean mass. That analysis is by our own code. There is no spin–orbit coupling, dispersion term, vibrational entropy or narrowing of the gap by vibrations.", "lab_check": {"result": "This kind missed most of the marks that were set before it was compared with measurements. Only its levels passed. The figures are HSE06's, mostly for Si, Ge and GaN, and no gate oxide or silicon nitride was checked.", "levels": "Passed in HSE06 and DD-r²SCAN, and missed in the other two. 55 of 57 were found, and missed by 0.13 eV on average (10% of the gap), and by up to 0.67. DD-r²SCAN's missed by 0.13, HISS's by 0.18 and r²SCAN's by 0.28. Differences within a host missed by 0.14 eV, which is 90% of their mean size, though those over 0.2 eV had the right sign in 93% of pairs. The only three in oxides (Ga₂O₃ and ZnO) were all about 0.4 eV too shallow (34 to 71% of their depth). HSE06's gaps of GaN and AlN are 8% too narrow, and the other hybrids' 5 to 16% too wide. Oxides' gaps may be further off.", "relaxation_energies": "Missed. 20 were too large by 0.17 eV on average (53% of the measured mean), as an offset and not a factor, and the other hybrids' were larger still. In GaN about 0.07 eV of that comes from how the measured ones are defined. Changes within a host were good to 28%, and those over 0.1 eV had the right sign in 96% of pairs. Ten phonon energies were 37% too low, largely as they leave out the ions beyond the cell.", "light": "Missed. All 16 energies were too low, by 0.45 eV on average (17%; DD-r²SCAN's missed by 12% and HISS's by 11%) and by up to 1.3 in ZnO, though changes over 0.2 eV within a host all had the right sign. Ten widths in GaN were within 11% on average, but their order was unreliable.", "cross_sections": "Missed badly. 30 of 44 got a value. The 16 that release under three times their relaxation energy were off by a median factor of 10, and by up to 10⁵. The other 14 were off by a median factor of about 6,000, and by up to 10¹⁰ or more, nearly all too low, as were all 7 at attractive centres.", "barriers": "Missed. The cross-sections' own had a value for only 11, which missed by 0.02 eV on average, or as much as their size. Of the 16 classical barriers on the curves, 8 were under 0.1 eV, and the rest were 0.12 to 2.3 eV. So a high barrier or a small cross-section here doesn't show that the real capture is slow."}, "known_error": "A random sample, of 69 levels of 25 defects, was repeated in HSE06 in a cell about twice as large, at one k-point. In gaps over 2 eV the levels moved by 0.3% of the gap on average, the relaxation energies by 1.5% of their mean and the barriers by 5% of theirs. In narrower gaps those were 1.3%, 7% and 27%, the last mostly in a few cases. Cross-sections typically moved under twofold, but at worst by over 10⁵ (in Ge). By the later, fuller set of those repeats, about one in nine distances between the minima, and one in seven Huang–Rhys factors, moved by 10% or more. Searching 26 crossings in all coordinates changed their barriers by about 20% of their mean, and lowered 5 by over 0.1 eV. In a small cell, VASP's HSE06 repeated 172 sums of the two relaxation energies to 0.3% of their mean in the wider gaps, and to 0.5% in the narrower. In one more it ended in another electronic state, and was 55% higher. A barrier that rests on an extended curve is rough. Searching 61 defects again, with three times the random moves, found a lower state at 7 of their 183 stable charges (4%).", "definitions": "Q is the mass-weighted distance along the straight line from the higher charge's minimum (x = 0) to the lower's (x = 1). A charge's relaxation energy is its energy at the other's structure above its own minimum. Its phonon energy is from the cell's curvature along Q about that minimum, and its Huang–Rhys factor counts the phonons in its relaxation. A barrier on the curves is the least classical energy at which the two states meet, with the carrier at its band's edge. Tunnelling or a crossing off the line can make a real activation energy far lower, and a repulsive centre's field adds to it. Marcus's is (released − λ)²/4λ, for the mean relaxation energy λ, where the two are within twofold. A capture is inverted if it releases more than the final charge's relaxation energy. Light's energies are vertical ones, between the level and that band's edge. They're given where they lie in the gap and both charges keep the carrier on the defect, and don't show that it glows. A width is at half height, for a Gaussian. It takes one vibration along the line for all those in the cell, and so is narrower than they would give wherever soft and stiff ones both take part. A cross-section is for direct capture by many phonons alone, into one final structure, and is the coefficient over √(3kT/m), with the density-of-states mass. It leaves out capture through excited or hydrogen-like states, other vibrations, Auger capture and light, so a real one can be far larger. The carrier is taken to be in its band, though many oxides trap holes by themselves. A host's atom between the sites, with an empty site beside it, has sometimes just swung aside by about 1 Å, with its bonds whole. A small v is a vacancy.", "notes_with_values_in_HSE06_unless_they_name_another_method": ["In this host HSE06 traps a hole with no defect, about 0.11 eV from its band's edge. So a defect binds one only by as much as its level is deeper than that.", "Some of these results are doubtful; see the notes after them."], "band_gap_eV": {"HSE06": 5.72, "DD-r²SCAN": 6.58, "HISS": 6.58, "r²SCAN": 4.59}, "level_above_valence_band_eV": {"HSE06": 4.02, "DD-r²SCAN": 4.53, "HISS": 4.74, "r²SCAN": 3.24}, "distance_between_the_minima_u½Å": {"HSE06": 2.91, "DD-r²SCAN": 3.07, "HISS": 2.77, "r²SCAN": 3.04}, "longest_move_of_an_atom_Å": {"HSE06": 0.34, "DD-r²SCAN": 0.36, "HISS": 0.38, "r²SCAN": 0.38}, "part_of_each_relaxation_energy_from_ions_beyond_the_cell_eV": 0.28, "states": [{"charge": 3, "net_spin_μB": 0, "structure_in_HSE06": "One N lies between the sites, with 3 O at 1.37 to 1.40 Å, 1 Sn at 2.28 Å and 2 Hf at 2.80 to 2.85 Å. One Sn lies between the sites, with 6 O at 1.95 to 2.35 Å and 1 N at 2.28 Å. A 7-fold site of Hf is empty, 1.04 Å from the N and 1.27 Å from the Sn. Those two atoms are 2.28 Å apart.", "relaxation_energy_eV": {"HSE06": 1.5, "DD-r²SCAN": 1.6, "HISS": 1.65, "r²SCAN": 1.44}, "phonon_energy_meV": {"HSE06": 39, "DD-r²SCAN": 39, "HISS": 45, "r²SCAN": 38}, "Huang_Rhys_factor": {"HSE06": 34.0, "DD-r²SCAN": 37.0, "HISS": 34.0, "r²SCAN": 34.0}}, {"charge": 2, "net_spin_μB": 1, "structure_in_HSE06": "One N lies between the sites, with 3 O at 1.37 to 1.40 Å, 1 Sn at 2.23 Å and 2 Hf at 2.79 to 2.83 Å. One Sn lies between the sites, with 5 O at 2.00 to 2.57 Å and 1 N at 2.23 Å. A 7-fold site of Hf is empty, 1.08 Å from the N and 1.18 Å from the Sn. Those two atoms are 2.23 Å apart.", "relaxation_is_a_rough_one_from_an_extended_curve_in": "HSE06, DD-r²SCAN and r²SCAN", "relaxation_energy_eV": {"HSE06": 1.37, "DD-r²SCAN": 1.49, "HISS": 1.44, "r²SCAN": 1.19}, "phonon_energy_meV": {"HSE06": 33, "DD-r²SCAN": 33, "HISS": 36, "r²SCAN": 31}, "Huang_Rhys_factor": {"HSE06": 36.0, "DD-r²SCAN": 40.0, "HISS": 35.0, "r²SCAN": 33.0}}], "electron_capture": {"reaction": "Sn_Hf–N_i(+3) + e⁻ → Sn_Hf–N_i(+2)", "centre": "attractive", "energy_released_eV": {"HSE06": 1.7, "DD-r²SCAN": 2.05, "HISS": 1.84, "r²SCAN": 1.35}, "barrier_rests_on_an_extended_curve_in": "HSE06, DD-r²SCAN, HISS and r²SCAN", "barrier_on_the_curves_eV": {"HSE06": 0.03, "DD-r²SCAN": 0.07, "HISS": 0.02, "r²SCAN": 0.01}, "Marcus's_barrier_eV": {"HSE06": 0.01, "DD-r²SCAN": 0.04, "HISS": 0.01, "r²SCAN": 0.0}, "emitted_light_eV": {"HISS": 0.4}, "absorbed_light_that_frees_the_carrier_eV": {"HSE06": 3.2, "DD-r²SCAN": 3.64, "HISS": 3.49, "r²SCAN": 2.78}, "doubts_on_the_cross_section": "A value over 2.7e-14 cm² passes what s-wave scattering allows at 300 K, so it only shows that the capture is very fast.", "direct_multiphonon_cross_section_at_300_K_cm²": {"HSE06": 2.2e-13, "DD-r²SCAN": 7.9e-14, "HISS": 2.1e-13, "r²SCAN": 4.3e-13}, "its_range_among_the_hybrids_in_decades": 0.4, "in_HSE06": {"coupling_eV_per_u½Å": 0.025, "coupling_taken_at": "Sn_Hf–N_i(+2)", "Sommerfeld_factor_at_300_K": 31.0, "coefficient_at_300_K_cm³_per_s": 2.1e-06, "cross_section_cm²": {"150 K": 4e-13, "450 K": 1.6e-13}, "its_activation_energy_near_300_K_eV": -0.02}}, "hole_capture": {"reaction": "Sn_Hf–N_i(+2) + h⁺ → Sn_Hf–N_i(+3)", "centre": "repulsive", "energy_released_eV": {"HSE06": 4.02, "DD-r²SCAN": 4.53, "HISS": 4.74, "r²SCAN": 3.24}, "Marcus's_barrier_eV": {"HSE06": 1.17, "DD-r²SCAN": 1.45, "HISS": 1.65, "r²SCAN": 0.71}, "emitted_light_eV": {"HSE06": 2.52, "DD-r²SCAN": 2.94, "HISS": 3.09, "r²SCAN": 1.8}, "its_width_at_0_K_eV": {"HSE06": 0.57, "DD-r²SCAN": 0.58, "HISS": 0.61, "r²SCAN": 0.55}, "absorbed_light_that_frees_the_carrier_eV": {"HISS": 6.18}, "doubts_on_the_cross_section": "The coupling along the line is very weak, as it is where symmetry forbids it, so other vibrations, or a band just past the edge, may carry the capture. A point charge overstates the repulsion of so heavy or weakly screened a carrier.", "direct_multiphonon_cross_section_at_300_K_cm²": {"HSE06": "under 1e-24", "DD-r²SCAN": "under 1e-24", "HISS": "under 1e-24", "r²SCAN": "under 1e-24"}, "in_HSE06": {"coupling_eV_per_u½Å": 0.0013, "coupling_taken_at": "Sn_Hf–N_i(+2)", "Sommerfeld_factor_at_300_K": 6.9e-06}}, "agreement_between_methods": {"the_level_lies": {"in the gap's upper half": "HSE06, DD-r²SCAN, HISS and r²SCAN"}, "the_lower_barrier_on_the_curves_is": {"the electron's": "HSE06, DD-r²SCAN, HISS and r²SCAN"}, "the_electron's_capture_is": {"inverted": "HSE06, DD-r²SCAN, HISS and r²SCAN"}, "the_hole's_capture_is": {"inverted": "HSE06, DD-r²SCAN, HISS and r²SCAN"}, "range_of_λ_among_the_hybrids_as_percent_of_its_mean": 7}, "atoms_in_HSE06": {"orbital_that_takes_the_carrier": "By Löwdin's projections at x = 0.5 and one k-point, which can make like atoms differ, it has 46% on Sn1 (mostly s), 8% on O4 (mostly p) and 6% on O6 (mostly p), and 3% on the half of the atoms that is furthest from the defect.", "bonds_and_near_distances_that_change_most_Å_from_+3_to_+2": ["O9–Sn1 2.346 → 2.766", "O7–Sn1 2.261 → 2.574", "O8–Sn1 2.273 → 2.407", "Hf4–O9 2.279 → 2.150", "O6–Sn1 1.979 → 2.069", "O8–Hf3 2.252 → 2.162"], "columns": "atom | place at x = 0, in Å from the defect's middle | move to x = 1, in Å | moments at x = 0 and 1, in μB | Bader charges likewise", "nearest_atoms": ["Sn1 | -0.60 -0.15 1.01 | 0.00 0.01 -0.10 | 0.00 0.39 | 2.56 1.99", "N1 | 0.49 0.08 -0.99 | 0.01 0.00 -0.04 | 0.00 0.01 | 0.42 0.41", "O1 | -0.38 0.51 -1.97 | 0.00 0.00 -0.03 | 0.00 0.00 | -0.85 -0.85", "O2 | 1.05 -1.15 -1.33 | 0.00 0.00 -0.03 | 0.00 0.00 | -0.90 -0.89", "O3 | 1.53 1.01 -1.08 | 0.00 0.00 -0.02 | 0.00 0.00 | -0.90 -0.89", "O4 | -1.08 1.71 0.67 | 0.07 0.12 -0.05 | 0.00 0.12 | -1.31 -1.32", "O5 | -1.74 -1.02 -0.33 | 0.02 -0.11 -0.07 | 0.00 0.06 | -1.34 -1.34", "O6 | 0.81 -1.47 1.47 | 0.05 -0.04 -0.02 | 0.00 0.08 | -1.37 -1.38", "O7 | -1.85 -1.66 2.13 | -0.13 -0.17 0.13 | 0.00 0.06 | -1.38 -1.38", "O8 | 1.16 1.11 1.71 | 0.10 0.07 0.01 | 0.00 0.05 | -1.39 -1.39", "O9 | -1.37 0.62 3.09 | -0.16 0.17 0.25 | 0.00 0.07 | -1.38 -1.37", "Hf1 | -3.27 -0.36 3.04 | 0.04 0.00 0.02 | 0.00 0.02 | 2.78 2.77", "Hf2 | -2.85 -2.60 0.41 | 0.00 -0.01 0.03 | 0.00 0.02 | 2.78 2.77", "Hf3 | 2.29 2.63 0.49 | -0.01 0.01 0.01 | 0.00 0.01 | 2.79 2.79", "Hf4 | -0.72 0.05 5.19 | -0.03 0.04 0.02 | 0.00 0.01 | 2.78 2.78"]}, "curves_in_HSE06": {"columns": "x | Q in u½Å | the cell's energy in eV above its own minimum, of Sn_Hf–N_i(+3) | of Sn_Hf–N_i(+2). Brackets mark a point that the curve leaves out, as one charge's electrons are changing their state there or before it, and a dash one that wasn't obtained.", "points": ["-1.06 | -3.08 | 2.655 | –", "-0.82 | -2.40 | 1.443 | –", "-0.58 | -1.68 | 0.636 | –", "-0.32 | -0.92 | 0.174 | (1.433)", "0.00 | 0.00 | 0.000 | (1.020)", "0.25 | 0.73 | 0.091 | 0.615", "0.50 | 1.46 | 0.341 | 0.279", "0.75 | 2.18 | 0.721 | 0.070", "1.00 | 2.91 | 1.212 | 0.000", "1.35 | 3.94 | 2.067 | 0.136", "1.74 | 5.08 | 3.210 | 0.592", "2.15 | 6.27 | 4.605 | 1.394", "2.59 | 7.53 | 6.300 | 2.597"]}, "host_crystal": {"primitive_cell_Å": ["5.1136 0.0000 -0.0068", "0.0000 5.1816 0.0000", "-0.8647 0.0000 5.2237"], "supercell_matrix": [[-1, 2, -1], [1, 2, 1], [2, -1, -1]], "nearest_image_Å": 12.4, "means_over_directions_in_r²SCAN": {"optical_permittivity": 4.55, "static_permittivity": 17.6, "mean_longitudinal_optical_phonon_meV": 83}, "masses_of_one_band_and_valley_in_HSE06": {"electron": {"density_of_states": 1.6, "harmonic_mean": 1.3}, "hole": {"density_of_states": 3.1, "harmonic_mean": 2.7}}}, "notes_on_the_results": {"notes_with_values_in_HSE06_unless_they_name_another_method": ["In Sn_Hf–N_i(+3), Sn has left its site.", "This Sn_Hf–N_i(+2) lies 2.77 eV above the lowest that was found at that charge, and so is metastable. The level between the two charges' lowest states is at 1.25 eV from the valence band's edge.", "In Sn_Hf–N_i(+2), Sn has left its site.", "In HISS the carrier changes its orbital on the defect between the minima. The curves keep to one orbital, so barriers beyond that change are less sure."]}, "run_times": ["HSE06 relaxation and search for lower electronic states in our DFT code, 4 runs (145 atoms): 29 to 43 s each on one H100.", "HSE06 in our DFT code: both charges' relaxations, the points of both curves, and the searches for lower electronic states (145 atoms): 215 s on one H100.", "HSE06 relaxation of the perfect supercell, and band edges in the primitive cell, in our DFT code (144 atoms): 19 s on one H200.", "HSE06 electron–phonon couplings with the band edges in our DFT code (145 atoms): 148 s on one H100.", "DD-r²SCAN in our DFT code: both charges' relaxations, the points of both curves, and the searches for lower electronic states (145 atoms): 255 s on one H100.", "DD-r²SCAN relaxation of the perfect supercell, and band edges in the primitive cell, in our DFT code (144 atoms): 17 s on one H200.", "HISS in our DFT code: both charges' relaxations, the points of both curves, and the searches for lower electronic states (145 atoms): 264 s on one H100.", "HISS relaxation of the perfect supercell, and band edges in the primitive cell, in our DFT code (144 atoms): 49 s on one H200.", "r²SCAN in our DFT code: both charges' relaxations, the points of both curves, and the searches for lower electronic states (145 atoms): 1,110 s on 32 vCPUs (AMD EPYC 9755).", "r²SCAN relaxation of the perfect supercell, and band edges in the primitive cell, in our DFT code (144 atoms): 20 s on 32 vCPUs (AMD EPYC)."]}